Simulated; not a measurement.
{"formula": "SrAg2GeS4", "space_group": "I222", "property": "infrared spectrum", "method": {"name": "r²SCAN, from the harmonic vibrations at Γ and the Born charges", "program": "dft", "known_error": "In our tests of r²SCAN on 200 measured infrared and Raman lines of 41 crystals, half of the frequencies were within 1.6% and nine in ten within 7%, soft ones worst, but no intensity was compared with a measurement."}, "notes": ["By symmetry, the optical modes are 4A, seen in Raman spectra alone; and 5B1 + 6B2 + 6B3, seen in both Raman and infrared spectra.", "Only a few kinds of bond are examined in naming a mode's motion, so it may also stretch others.", "The lines are at their harmonic, transverse frequencies. Stability away from Γ wasn't calculated. Intensities are areas, averaged over directions and for a mole of the formula as it's written. A relative one has the largest as 100, and is null where symmetry forbids the line. Brackets give the direction of the field that is absorbed. Only the main shares of the kinetic energy are given.", "The remaining notes are on the crystal's structure and ground state.", "r²SCAN puts Cu's and Ag's filled d levels too high, so such a compound's gap is typically 0.6 to 1.1 eV too narrow, and can close."], "structure": {"cell": {"a": 6.799, "b": 6.93, "c": 7.682}, "sites": [["Ag", "4i", 0, 0, 0.3013], ["Sr", "2b", 0.5, 0, 0], ["Ge", "2d", 0, 0.5, 0], ["S", "8k", 0.189, 0.3126, 0.8355]], "relaxed_in": "r²SCAN", "starting_structure": "a calculated one, made by putting other elements into a structure from the Materials Project or the Crystallography Open Database and relaxing it with the learned potential PET-OMat"}, "values": {"infrared_active_lines": 17, "strongest_line_cm-1": 388, "its_intensity_km_per_mol": 329, "total_intensity_km_per_mol": 2051, "highest_polar_longitudinal_frequency_cm-1": 408, "lines": [{"frequency_cm-1": 54, "symmetry": "B1 (∥ c)", "relative_intensity": 2, "raman_active": true, "kinetic_energy": "Ag 56%, Sr 22%, S 16%"}, {"frequency_cm-1": 55, "symmetry": "A", "relative_intensity": null, "raman_active": true, "kinetic_energy": "Ag 100%"}, {"frequency_cm-1": 56, "symmetry": "B3 (∥ a)", "relative_intensity": 0, "raman_active": true, "kinetic_energy": "Ag 51%, Sr 40%"}, {"frequency_cm-1": 56, "symmetry": "B2 (∥ b)", "relative_intensity": 3, "raman_active": true, "kinetic_energy": "Ag 46%, S 24%, Sr 23%"}, {"frequency_cm-1": 67, "symmetry": "B3 (∥ a)", "relative_intensity": 11, "raman_active": true, "kinetic_energy": "Ag 55%, Sr 30%"}, {"frequency_cm-1": 84, "symmetry": "B2 (∥ b)", "relative_intensity": 53, "raman_active": true, "kinetic_energy": "Sr 47%, Ag 19%, S 19%"}, {"frequency_cm-1": 96, "symmetry": "B2 (∥ b)", "relative_intensity": 0, "raman_active": true, "kinetic_energy": "Ag 71%"}, {"frequency_cm-1": 118, "symmetry": "B3 (∥ a)", "relative_intensity": 29, "raman_active": true, "kinetic_energy": "S 59%"}, {"frequency_cm-1": 122, "symmetry": "B1 (∥ c)", "relative_intensity": 43, "raman_active": true, "kinetic_energy": "Sr 59%, S 20%, Ge 20%"}, {"frequency_cm-1": 157, "symmetry": "B2 (∥ b)", "relative_intensity": 9, "raman_active": true, "kinetic_energy": "S 80%", "motion": "turns GeS₄ groups"}, {"frequency_cm-1": 168, "symmetry": "B3 (∥ a)", "relative_intensity": 6, "raman_active": true, "kinetic_energy": "S 47%, Ge 30%, Ag 22%"}, {"frequency_cm-1": 174, "symmetry": "A", "relative_intensity": null, "raman_active": true, "kinetic_energy": "S 100%", "motion": "bends GeS₄ groups"}, {"frequency_cm-1": 206, "symmetry": "B1 (∥ c)", "relative_intensity": 59, "raman_active": true, "kinetic_energy": "S 70%, Ge 28%", "motion": "bends GeS₄ groups"}, {"frequency_cm-1": 231, "symmetry": "A", "relative_intensity": null, "raman_active": true, "kinetic_energy": "S 100%", "motion": "bends GeS₄ groups"}, {"frequency_cm-1": 237, "symmetry": "B1 (∥ c)", "relative_intensity": 13, "raman_active": true, "kinetic_energy": "S 97%", "motion": "turns GeS₄ groups"}, {"frequency_cm-1": 261, "symmetry": "B3 (∥ a)", "relative_intensity": 74, "raman_active": true, "kinetic_energy": "S 79%", "motion": "bends GeS₄ groups"}, {"frequency_cm-1": 264, "symmetry": "B2 (∥ b)", "relative_intensity": 66, "raman_active": true, "kinetic_energy": "S 71%, Ag 16%", "motion": "bends GeS₄ groups"}, {"frequency_cm-1": 358, "symmetry": "A", "relative_intensity": null, "raman_active": true, "kinetic_energy": "S 100%", "motion": "stretches Ge–S symmetrically"}, {"frequency_cm-1": 377, "symmetry": "B1 (∥ c)", "relative_intensity": 77, "raman_active": true, "kinetic_energy": "S 71%, Ge 29%", "motion": "stretches Ge–S antisymmetrically"}, {"frequency_cm-1": 388, "symmetry": "B3 (∥ a)", "relative_intensity": 100, "raman_active": true, "kinetic_energy": "S 72%, Ge 28%", "motion": "stretches Ge–S antisymmetrically"}, {"frequency_cm-1": 389, "symmetry": "B2 (∥ b)", "relative_intensity": 79, "raman_active": true, "kinetic_energy": "S 71%, Ge 28%", "motion": "stretches Ge–S antisymmetrically"}]}, "ground_state": {"method": "r²SCAN", "program": "dft", "energy_above_hull_meV_per_atom": 0, "magnetic_order": "none"}, "notes_on_the_results": {"notes": ["The Born charges, as means over directions and each element's atoms, are 1.05 for Ag, 2.71 for Sr, 2.83 for Ge and −1.91 for S. A line's dipole needn't follow from the mean Born charges, since their principal values run from 0.61 to 1.42 for Ag and from −2.53 to −1.43 for S."]}, "run_times": {"this_property": ["r²SCAN DFPT Γ-point phonons, permittivity and Born charges with their ground state (8 atoms, 5×5×5 k-mesh, further k-points of its own for the field's response): 39 s on 16 vCPUs (AMD EPYC)."]}}